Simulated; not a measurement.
{"formula": "Rb4CdV5O15Cl", "space_group": "P4", "property": "electric field gradients and quadrupole couplings", "method": {"name": "r²SCAN", "program": "dft", "known_error": "In our tests on 74 crystals, 83 quadrupole couplings of various elements lay typically 10% from the measured ones, and within 25% four times in five, though small ones can be far off."}, "notes": ["The gradients are for atoms at rest. Vzz is the tensor's principal value of largest size. A coupling is the size of eQVzz/h, for the isotope's tabulated quadrupole moment Q (Stone, IAEA, INDC(NDS)-0833, 2021). A site's number counts its element's sites in the structure's order.", "The remaining notes are on the crystal's structure and ground state.", "In our tests on thirteen oxides of pentavalent V, the gap in r²SCAN was from 13% narrower than the measured one to 30% wider, and more often wider."], "caution": "Some of these results are doubtful; see the notes after them.", "values": {"sites": {"Rb": {"Vzz_1e21_V_per_m2": -4.02, "asymmetry": 0.32, "isotope": "87Rb", "quadrupole_coupling_size_MHz": 13.0, "highest_NQR_line_MHz": 6.6}, "Cd": {"Vzz_1e21_V_per_m2": 9.03, "asymmetry": 0.0}, "V1": {"Vzz_1e21_V_per_m2": 2.06, "asymmetry": 0.0, "isotope": "51V", "quadrupole_coupling_size_MHz": 2.59, "highest_NQR_line_MHz": 0.555}, "V2": {"Vzz_1e21_V_per_m2": -2.91, "asymmetry": 0.87, "isotope": "51V", "quadrupole_coupling_size_MHz": 3.66, "highest_NQR_line_MHz": 0.72}, "O1": {"Vzz_1e21_V_per_m2": -0.51, "asymmetry": 0.0, "isotope": "17O", "quadrupole_coupling_size_MHz": 0.316, "highest_NQR_line_MHz": 0.095}, "O2": {"Vzz_1e21_V_per_m2": 3.43, "asymmetry": 0.2, "isotope": "17O", "quadrupole_coupling_size_MHz": 2.13, "highest_NQR_line_MHz": 0.633}, "O3": {"Vzz_1e21_V_per_m2": -2.93, "asymmetry": 0.84, "isotope": "17O", "quadrupole_coupling_size_MHz": 1.81, "highest_NQR_line_MHz": 0.492}, "O4": {"Vzz_1e21_V_per_m2": -2.16, "asymmetry": 0.74, "isotope": "17O", "quadrupole_coupling_size_MHz": 1.34, "highest_NQR_line_MHz": 0.369}, "O5": {"Vzz_1e21_V_per_m2": 4.06, "asymmetry": 0.6, "isotope": "17O", "quadrupole_coupling_size_MHz": 2.51, "highest_NQR_line_MHz": 0.71}, "Cl": {"Vzz_1e21_V_per_m2": 9.15, "asymmetry": 0.0, "Vzz_axis": "along c (towards a neighbouring Cd)", "isotope": "35Cl", "quadrupole_coupling_size_MHz": 18.1, "highest_NQR_line_MHz": 9.04}}}, "structure": {"cell": {"a": 9.14, "c": 5.579}, "sites": [["Rb", "4d", 0.164, 0.325, 0], ["Cd", "1a", 0, 0, 0.5659], ["V", "1b", 0.5, 0.5, 0.5464], ["V", "4d", 0.1426, 0.6175, 0.5212], ["O", "1b", 0.5, 0.5, 0.2626], ["O", "2c", 0, 0.5, 0.6338], ["O", "4d", 0.1135, 0.7865, 0.624], ["O", "4d", 0.1415, 0.6155, 0.2285], ["O", "4d", 0.3097, 0.5529, 0.6354], ["Cl", "1a", 0, 0, 0.1016]], "relaxed_in": "r²SCAN", "starting_structure": "a measured one from the Crystallography Open Database"}, "ground_state": {"method": "r²SCAN", "program": "dft", "energy_above_hull_meV_per_atom": 0, "magnetic_order": "none"}, "notes_on_the_results": {"notes": ["By Löwdin's projections, Cl's p orbital along the axis of Vzz holds 1.85 electrons, and the two across it 1.95 each on average. These counts move charge from anions to cations, so they compare only between sites with like neighbours, and to about 0.03 electron. In our tests an imbalance of under 0.2 electron followed the gradient poorly.", "Where the asymmetry is near 1, Vzz's sign and axis say little."]}, "run_times": {"this_property": ["r²SCAN single point with electric field gradients (26 atoms, 80 k-points): 27 s on 16 vCPUs (AMD EPYC).", "r²SCAN single point (26 atoms, 80 k-points): 20 s on 16 vCPUs (AMD EPYC).", "Together these used 13 vCPU-minutes."]}}